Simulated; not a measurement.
{"formula": "NaScAs2O7", "space_group": "C2", "property": "spin–orbit splittings at the band edges", "method": {"name": "r²SCAN with spin–orbit coupling", "program": "dft", "known_error": "In our tests on 11 semiconductors with no atom heavier than tellurium, r²SCAN's split-off energies were typically 5% under the measured ones (in Carrier and Wei, arXiv:cond-mat/0403409), while its gaps are usually too narrow, and its spin splittings have had only one test against measurement (Sakano et al., arXiv:1205.3005)."}, "notes": ["The bands, and so the gap, were made self-consistent with spin–orbit coupling, with no atom moved.", "Coordinates of k are in the reciprocal axes of the conventional cell.", "The remaining notes are on the crystal's structure and ground state.", "The gap in r²SCAN is typically 20 to 30% too narrow, by our tests."], "structure": {"cell": {"a": 6.959, "b": 8.74, "c": 4.828, "beta": 101.97}, "sites": [["Na", "2a", 0, 0, 0], ["Sc", "2a", 0, 0.3851, 0], ["As", "4c", 0.2143, 0.7162, 0.414], ["O", "2b", 0, 0.7925, 0.5], ["O", "4c", 0.123, 0.2051, 0.2807], ["O", "4c", 0.1685, 0.5476, 0.2535], ["O", "4c", 0.2384, 0.3531, 0.8039]], "relaxed_in": "r²SCAN", "starting_structure": "a calculated one from the Materials Project"}, "values": {"r²SCAN_gap_without_the_coupling_eV": 4.62, "r²SCAN_gap_with_the_coupling_eV": 4.62, "valence_top_at": "near k = (0.08, 0, 0.42)", "conduction_bottom_at": "Γ", "valence_spin_splitting_meV": 1, "conduction_spin_splitting_meV": 0, "conduction_spin_splitting_coefficient_α_eV_Å": "under 0.05"}, "ground_state": {"method": "r²SCAN", "program": "dft", "energy_above_hull_meV_per_atom": 0, "magnetic_order": "none"}, "notes_on_the_results": {"notes": ["Without the coupling, neither edge is a threefold level that lies clear of the other bands, so no split-off energy is given.", "Spins at the valence edge: the band's two branches lie within 1 meV of each other. The edge lies 0.121 Å⁻¹ from the zone-boundary point k = (0, 0, 0.5), where time reversal makes them meet, and 2.5 meV higher than the band there. That is more than the splitting, so the edge has been moved by something else, and no linear coefficient describes it.", "Spins at the conduction edge: the band's two branches lie within 1 meV of each other. Near Γ they have no splitting that is linear in k, or one with a coefficient under 0.05 eV Å."]}, "run_times": {"this_property": ["r²SCAN+SOC single point with band energies (11 atoms, 75 k-points, with a search for the band edges over many further k-points): 23 s on 16 vCPUs (AMD EPYC)."]}}